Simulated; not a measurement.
{"formula": "CaY2IrO6", "space_group": "P2_1/c", "property": "band gap", "method": {"name": "HSE06, without phonons or spin–orbit coupling", "program": "The DFT code (and the DFT code for the ground state's spin–orbit coupling)", "known_error": "In our one test on a magnet of a 4d or 5d metal HSE06's gap was about 2 eV wider than the measured one, and in 44 magnetic insulators of 3d metals it missed by 0.7 eV on average."}, "notes": ["Whether the gap is direct is judged in the zone of the magnetic cell, which is twice as large as the crystal's primitive cell and folds its bands.", "HSE06 with spin–orbit coupling isn't set up here for magnets.", "Spin–orbit coupling, which is left out, may change this gap.", "An atomic sphere holds only a third to three quarters of a 4d or 5d ion's spin.", "The remaining notes are on the crystal's structure and ground state.", "The magnetic orders were compared without spin–orbit coupling, which is strong on Ir, and can change which is lowest.", "r²SCAN can choose the wrong magnetic order, or give one to a crystal that really has none."], "caution": "Some of these results are doubtful; see the notes after them.", "values": {"band_gap_eV": 1.59, "gap_type": "indirect", "least_direct_gap_eV": 1.69, "band_gap_with_spin_orbit_eV": null, "sizes_of_the_largest_moments_within_atomic_spheres_μB": {"Ir": 0.53}}, "structure": {"cell": {"a": 5.459, "b": 5.807, "c": 9.692, "beta": 124.71}, "sites": [["Y", "4e", 0.2271, 0.0668, 0.7453], ["Ca", "2a", 0, 0, 0], ["Ir", "2d", 0.5, 0, 0.5], ["O", "4e", 0.1382, 0.1735, 0.4419], ["O", "4e", 0.259, 0.7077, 0.4232], ["O", "4e", 0.4094, 0.0745, 0.2667]], "relaxed_in": "r²SCAN", "starting_structure": "a guess, made by putting other elements into a known structure and scaling its cell"}, "ground_state": {"method": "r²SCAN", "program": "The DFT code, and the DFT code for spin–orbit coupling, in r²SCAN's locally collinear form", "energy_above_hull_meV_per_atom": 95, "band_gap_eV": 0.28, "band_gap_with_spin_orbit_eV": 0.45, "magnetic_order": "antiferromagnetic", "kind_of_order_is_decided_in_this_method": false}, "notes_on_the_results": {"notes": ["HSE06 can hold up moments and open a false gap in a compound of a 4d or 5d metal that is really a metal, as many ruthenates and molybdates are.", "The remaining notes are on the crystal's structure and ground state.", "The crystal's relaxation moved far from the starting structure.", "The magnetic order is undecided, since the lowest states are too close to rank with confidence.", "The gap depends on the order: in r²SCAN and on the same k-points, another state, with a net moment of 1.0 μB per formula unit, has a gap that is 0.19 eV narrower.", "Spin–orbit coupling takes the ground state's largest spin moment from 0.49 to 0.06 μB.", "The two runs' gaps are 0.47 eV with the coupling and 0.30 eV without it, and the gap that is given adds that change to the ground state's own.", "With spin–orbit coupling, Ir's spin density can point many ways within each atom, and r²SCAN has no unique form for that. The run with it takes the locally collinear form, which follows the spin's direction at each point. The gap and Ir's spin can depend strongly on that choice, and on the code. The projected form, which is the DFT code's default and takes only the spin along one axis, tends to give narrower gaps, and the multicollinear form wider ones. None is known to be the most accurate."]}, "run_times": {"this_property": ["HSE06 single point (40 atoms, 16 k-points, spin-polarised): 80 s on 32 vCPUs (AMD EPYC).", "HSE06 single point with band energies (40 atoms, 16 k-points, bands at 7 k-points, spin-polarised): 2.1 min on 32 vCPUs (AMD EPYC).", "Together these used 1.8 vCPU-hours."]}}